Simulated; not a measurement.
{"formula": "Mg3FeSi2O8", "space_group": "P2_1/c", "property": "band gap", "method": {"name": "HSE06, without phonons or spin–orbit coupling", "program": "dft", "known_error": "In our tests on 44 magnetic insulators of 3d metals, HSE06 missed the measured gap, mostly an edge of absorption, by 0.7 eV on average, and was usually too wide."}, "notes": ["The least direct gap is taken within one spin.", "Excitations within a partly filled d shell can absorb light far below this gap.", "Coordinates of k are in the reciprocal axes of the conventional cell.", "The remaining notes are on the crystal's structure and ground state.", "r²SCAN+U can choose the wrong magnetic order, or give one to a crystal that really has none."], "caution": "The crystal's structure or ground state is in some doubt; see the notes after the results.", "values": {"band_gap_eV": 3.98, "gap_type": "between opposite spins", "valence_top_at": "zone-boundary point k = (0, 0, 0.5)", "conduction_bottom_at": "Γ", "least_direct_gap_eV": 4.08, "least_direct_gap_at": "Γ", "sizes_of_the_largest_moments_within_atomic_spheres_μB": {"Fe": 3.49}}, "structure": {"cell": {"a": 4.791, "b": 10.253, "c": 7.624, "beta": 128.26}, "sites": [["Mg", "2a", 0, 0, 0], ["Mg", "4e", 0.2567, 0.2226, 0.7489], ["Fe", "2d", 0.5, 0, 0.5], ["Si", "4e", 0.182, 0.5962, 0.2536], ["O", "4e", 0.0409, 0.0515, 0.7522], ["O", "4e", 0.1747, 0.1682, 0.4608], ["O", "4e", 0.248, 0.6626, 0.4718], ["O", "4e", 0.479, 0.0947, 0.2462]], "relaxed_in": "r²SCAN+U (U = 2.5 eV on Fe)", "starting_structure": "a calculated one from the Materials Project"}, "ground_state": {"method": "r²SCAN+U", "program": "dft", "energy_above_hull_meV_per_atom": 2, "band_gap_eV": 3.38, "magnetic_order": "ferromagnetic", "kind_of_order_is_decided_in_this_method": false}, "notes_on_the_results": {"notes": ["The valence top is in the minority spin, and the conduction bottom in the other.", "The remaining notes are on the crystal's structure and ground state.", "The magnetic order is undecided, since the lowest states are too close to rank with confidence.", "The gap depends on the order: in r²SCAN+U and on the same k-points, another state, with opposed spins and no net moment, has a gap that is 0.08 eV wider."]}, "run_times": {"this_property": ["HSE06 single point with band energies (28 atoms, 16 k-points, bands at 4 k-points, spin-polarised): 53 s on 16 vCPUs (AMD EPYC)."]}}